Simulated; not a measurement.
{"formula": "Yb2MgOsO6", "space_group": "R-3", "property": "magnetic ground state among collinear orders", "method": {"name": "r²SCAN", "program": "dft", "known_error": "On compounds of Ce, Yb and the actinides in our tests, it told rightly whether a magnet has a net moment or is an antiferromagnet in 29 of 41, and gave moments to 30 of 43 that have no magnetic order. Its competing phases and elements may have used any of our builds. Put on one zero, their energies agreed within 0.13 meV per atom in nine of ten, but about one magnetic run in fifty ended in another state."}, "notes": ["The moments are spins alone, and a site's is that within a sphere whose radius is about 0.4 of its atom's shortest bond. That holds only a third to three quarters of a 4d or 5d ion's spin.", "The values with spin–orbit coupling rest on a further run, with no atom moved and the spins started along c. All the others leave it out.", "r²SCAN binds trivalent Yb too weakly, by about 0.6 eV for each Yb atom beyond its usual error, and divalent YbCl₂ by 0.4, in our tests against measurement. It also puts Yb's filled 4f levels too high, which narrows the gap of a compound of divalent Yb or closes it.", "Beside the open 4f shell of trivalent Ce, Eu or Yb, the gap in r²SCAN usually opens at the 4f levels, and was 4 to 8 times too narrow in our tests on five oxides.", "The magnetic orders were compared without spin–orbit coupling, which is strong on Os, and can change which is lowest."], "caution": "Some of these results are doubtful; see the notes after them.", "structure": {"cell": {"a": 5.533, "c": 13.143}, "sites": [["Yb", "6c", 0, 0, 0.2676], ["Mg", "3a", 0, 0, 0], ["Os", "3b", 0, 0, 0.5], ["O", "18f", 0.0166, 0.4111, 0.2526]], "relaxed_in": "r²SCAN", "starting_structure": "a calculated one from the Alexandria database"}, "values": {"magnetic_order": "antiferromagnetic", "kind_of_order_is_decided_in_this_method": true, "net_moment_μB_per_formula_unit": 0.0, "site_moments_μB": {"Yb": [0.59, -0.59], "Os": [1.28, -1.28], "O": [0.1, -0.1]}, "with_spin_orbit": {"sizes_of_spin_moments_μB": {"Yb": 0.48, "Os": 1.22}}, "without_it_on_the_same_k_points": {"sizes_of_spin_moments_μB": {"Yb": 0.59, "Os": 1.28}}, "list_of_orders": [{"order": "the ground state's order (spins opposed in 2/3 of the Os–Os pairs at 5.42 Å, 2/3 of the Yb–Yb pairs at 3.64 Å and none of the Os–Yb pairs at 3.06 Å)", "energy_meV_per_magnetic_atom": -7.8}, {"order": "spins opposed in 1/3 of the Os–Os pairs at 5.42 Å, 1/3 of the Yb–Yb pairs at 3.64 Å and none of the Os–Yb pairs at 3.06 Å", "energy_meV_per_magnetic_atom": -5.5}, {"order": "parallel spins", "energy_meV_per_magnetic_atom": 0}, {"order": "spins opposed in all of the Os–Os pairs at 5.42 Å, all of the Yb–Yb pairs at 3.64 Å and all of the Os–Yb pairs at 3.06 Å", "energy_meV_per_magnetic_atom": 8.7}]}, "ground_state": {"method": "r²SCAN", "program": "dft", "energy_above_hull_meV_per_atom": 50}, "notes_on_the_results": {"notes": ["By their coarse meshes of k-points, the list's energies can be several meV off.", "Os spins are opposed in 2/3 of the Os–Os pairs at 5.42 Å and in 2/3 at 5.53 Å. Yb spins are opposed in 2/3 of the Yb–Yb pairs at 3.63 Å and in 2/3 at 4.15 Å. The spins form alternating (110) layers, 2.8 Å apart.", "This is the lowest state found from 14 collinear starts. The list's distances and energies, per Yb or Os atom, are from rougher runs with fewer k-points, on the structure relaxed from parallel spins. With the two compared states relaxed and with the full k-points, this state lies 8.1 meV per Yb or Os atom below parallel spins. The list leaves out further states, from +13.8 up."]}}